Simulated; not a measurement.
{"step": "Ti(N(CH3)2)3(Cp)* → Ti(N(CH3)2)2(Cp)* + N(CH3)2*", "abbreviations": {"Cp": "cyclopentadienyl, C5H5"}, "face": "TiN(100)", "about": "Part of a network of reactions for the thermal atomic layer deposition of TiN on itself. The slab was cut from the crystal at rev-vdW-DF2's lattice (a = 4.230 Å), and is 6.4 Å thick, with its lowest 50% of atoms held and N and Ti outermost. In rev-vdW-DF2 it had the lowest surface energy of 6 endings with the film's own formula, of 6 low-index faces that aren't polar, each in its smallest cell. In rev-vdW-DF2's tests of this slab with Cl, CO and an adatom, a finer k-mesh than the energies' moved an energy of adsorption by up to 0.03 eV (1.4%), a wider cell (where the site was the same) by 0.010 eV (0.5%), and more held layers by 0.12 eV (6.2%), where the percentages are of those energies' mean size. Its low work function can bring the program's warning of density in the vacuum, but 7.5 Å more vacuum moved the energies of NH₃, NH₂ and Br by under 0.001 eV (0.1% of their binding). Vibrations are taken on a rigid slab, so by the reduced mass the stretch of a bond to one of its N, other than H's, can be a quarter or more too low.", "method": "Plane-wave PAW DFT in our DFT code. rev-vdW-DF2 made the structures and vibrations, from starts that learned potentials proposed, and r²SCAN+rVV10, optB88-vdW and RPBE are single points on those structures. optB88-vdW is close kin to rev-vdW-DF2, so their agreement shows little, and RPBE has no dispersion, so it binds large fragments too weakly. A star marks what is adsorbed. Each fragment is alone in its cell on a clean face, where a film that grows is crowded and rough. Energies are electronic, with no zero-point energy unless they say so. The slab is Ti60N60, with its lowest 60 atoms held, in a cell of 1.34 nm² by 27.5 Å, with a dipole correction. Its k-mesh is 2×2 shifted for structures and 2×2 shifted for energies, which are extrapolated from a Gaussian smearing of 0.2 eV. Each energy had a search for lower electronic states. rev-vdW-DF2's also tested for a magnet, and the other methods have spin only where it found one. Wavenumbers are with the slab held still, so by the reduced mass the stretch of a bond to one of its atoms is too low, by up to about half where that atom is much the lighter. Reactants and products are each at their lowest found, and apart, from runs that aren't among those timed here. For a metal complex that any cycle doses, a whole silane, H2, O2, O3 and N2O, that is only among the forms in which it lands from the gas. Free molecules and solids were relaxed in rev-vdW-DF2 too, in cells and meshes of their own, and each method has one cutoff for them and the slab. Atoms count as bonded within 1.22 times the sum of their covalent radii plus 0.1 Å, and hollows of different stacking aren't told apart.", "search": "The learned potential PET-MAD began 18 scans and 40 guesses with the bonds half made, and refined the lowest, which it also tried at 24 other places. Another learned potential climbed from 32 copies of the lowest tops. DFT tried 4 of the lowest paths, and a lower one may exist. Moves between sites and conformers are taken to be faster than the step. One calculator jumped between all these structures, which is the likely cause of any warning on its trajectory's energy.", "known_errors": ["Against 15 barriers of small molecules on Ru, Rh, Ir and NiAl, derived from measurements (three are those of functionals that match molecular beams, one of them RPBE), the mean absolute error was 0.41 eV (46% of the mean size) in rev-vdW-DF2, 0.50 (55%) in r²SCAN+rVV10, 0.35 (39%) in optB88-vdW and 0.16 (18%) in RPBE. On average rev-vdW-DF2 put the 7 from the gas 0.56 eV (77%) too low, the 5 splittings on the surface 0.29 eV (31%) too low and the 3 recombinations 0.28 eV (22%) too high. In rev-vdW-DF2, 29 differences between them of over 0.2 eV (0.87 on average) were 58% off, and 86% had the right sign. So rev-vdW-DF2 missed our pass mark (0.2 eV and 25%, with differences under 50% off and 85% right in sign). RPBE met it. Trends between faces are barely tested. No measured case had a halogen, a precursor or a large ligand, or was on Mo or a silicide.", "In all 26 whole reactions that were checked against tabulated enthalpies (of metal halides, carbonyls and RuO₄), all four methods put the way from the gaseous precursor to the film too far uphill, by a mean 1.6 to 1.9 eV a molecule (47% to 57% of the mean size). Their spread doesn't show this error, and how it's shared among the steps is unknown.", "A random 162 steps were searched again on PET-MAD alone, about three times as hard and from another seed. In rev-vdW-DF2 its top was over 0.1 eV lower (about 14% of a typical barrier) in 24, and that much higher in 11. Only 10 of the lower ones were converged saddles that lead to the products, and those were at most 0.5 eV lower.", "As a test of the program alone, VASP made r²SCAN+rVV10 single points on the same structures for 1099 steps of smaller fragments without spin. Its barriers differed from our DFT code's by a mean 0.004 eV (0.6% of their mean size), and by at most 0.03."], "outcome": "The top is a saddle that was converged on DFT's forces, with a negative curvature along its mode. DFT relaxations from its two sides gave the structures before and after it. Those could stop at 0.05 eV/Å, so either may be a shelf and no true minimum.", "top_above_the_reactants_eV": {"r²SCAN+rVV10": 1.51, "optB88-vdW": 1.33, "RPBE": 1.14}, "top_above_the_free_molecule_eV": {"r²SCAN+rVV10": -0.32, "RPBE": 2.94, "signs": "differ"}, "reaction_energy_eV": {"rev-vdW-DF2": -1.37, "r²SCAN+rVV10": -1.18, "optB88-vdW": -1.3, "RPBE": -1.45, "range": "0.27 eV, 20% of their mean size (0.19 eV without RPBE)", "signs": "agree"}, "rates": {"about": "By transition-state theory, at kT/h over the highest in free energy of the top and the two sides, with no tunnelling, diffusion or count of equivalent paths. Where two fragments meet, a constant is per site, and is to be multiplied by both coverages. The adsorbate's atoms vibrate harmonically on a rigid slab, with imaginary modes and those under 50 cm⁻¹ raised to that, which understates the entropy of what is loosely bound.", "°C": [200, 300, 400], "forward": {"rev-vdW-DF2_zero_point_change_to_the_top_eV": -0.04, "rev-vdW-DF2_prefactor_over_the_top_at_300_°C_per_s": "7.8e+12", "log10_rate_constant_per_s": {"rev-vdW-DF2": [0.0, 2.3, 3.9], "r²SCAN+rVV10": [-2.9, -0.1, 1.9], "optB88-vdW": [-0.9, 1.5, 3.2], "RPBE": [1.1, 3.2, 4.6], "range": [4.0, 3.3, 2.7], "range_without_RPBE": [2.9, 2.4, 2.0]}}, "backward": {"rev-vdW-DF2_zero_point_change_to_the_top_eV": 0.01, "rev-vdW-DF2_prefactor_over_the_top_at_300_°C_per_s": "9.9e+11", "log10_rate_constant_per_s": {"rev-vdW-DF2": [-15.9, -11.1, -7.6], "r²SCAN+rVV10": [-16.8, -11.8, -8.3], "optB88-vdW": [-16.2, -11.3, -7.8], "RPBE": [-15.7, -10.9, -7.5], "range": [1.1, 0.9, 0.8], "range_without_RPBE": [0.9, 0.7, 0.7]}}, "from_the_gas": {"about": "Of an ideal gas that is trapped at every collision, and then either leaves or takes this step, on 15 sites a nm².", "collisions_per_site_and_s_at_10_Pa": [5200.0, 4700.0, 4300.0], "log10_chance_per_collision": {"rev-vdW-DF2": [-11.3, -10.9, -10.6], "r²SCAN+rVV10": [-6.6, -7.0, -7.3], "optB88-vdW": [-8.5, -8.6, -8.6], "RPBE": [-41.2, -35.6, -31.7], "range": [34.6, 28.6, 24.4], "range_without_RPBE": [4.7, 3.9, 3.3]}}}, "in_rev-vdW-DF2": {"apart": {"Ti(N(CH3)2)3(Cp)*": "Ti to 1 Ti; N to 1 Ti (×3)", "Ti(N(CH3)2)2(Cp)*": "Ti to 1 N and 4 Ti; N to 1 Ti (×2)", "N(CH3)2*": "N to 1 Ti"}, "along_the_path": {"before": {"eV_against_the_top_on_the_structures_mesh": -0.83, "parting_Ti1–N6_Å": 1.98, "bonded": "N to 1 Ti (×2)"}, "top": {"eV_against_the_top_on_the_structures_mesh": 0.0, "parting_Ti1–N6_Å": 2.78, "bonded": "Ti to 1 N and 2 Ti; N to 1 Ti (×2)"}, "after": {"eV_against_the_top_on_the_structures_mesh": -0.56, "parting_Ti1–N6_Å": 4.42, "bonded": "Ti to 1 N and 4 Ti; N to 1 Ti (×2)"}}, "at_the_top": {"bonds_to_the_slab_Å": {"Ti1–N(s)": [2.31], "Ti1–Ti(s)": [3.03, 3.06], "N15–Ti(s)": [2.21], "N24–Ti(s)": [2.18]}, "own_bonds_Å": {"C2–N6": 1.45, "N6–C7": 1.45, "Ti1–N15": 2.12, "C11–N15": 1.47, "N15–C16": 1.47, "Ti1–N24": 2.15, "C20–N24": 1.47, "N24–C25": 1.47, "Ti1–C29": 2.52, "Ti1–C31": 2.51, "C29–C31": 1.4, "Ti1–C33": 2.41, "C31–C33": 1.42, "Ti1–C35": 2.38, "C33–C35": 1.42, "Ti1–C37": 2.44, "C29–C37": 1.42, "C35–C37": 1.43}, "bader_charge_e": -0.49, "bader_charges_e": {"Ti1": 1.73, "C2": 0.33, "N6": -0.98, "C7": 0.34, "C11": 0.3, "N15": -1.15, "C16": 0.33, "C20": 0.3, "N24": -1.15, "C25": 0.33, "C29": -0.11, "C31": -0.08, "C33": -0.14, "C35": -0.2, "C37": -0.2}, "work_function_eV": {"clean": 3.18, "with_it": 3.5}, "d_band_centre_of_the_bonded_atoms_when_clean_eV": 0.79, "moment_of_the_cell_μB": 0.17, "largest_move_of_a_slab_atom_Å": 0.21, "wavenumbers_cm-1": "148i 51 54 73 81 84 111 119 129 152 161 165 189 205 205 219 228 247 252 260 266 269 275 302 325 336 338 359 368 388 418 454 466 503 516 546 574 588 767 787 806 819 837 883 897 903 904 922 975 1003 1019 1024 1026 1033 1040 1052 1054 1058 1078 1086 1091 1099 1102 1106 1132 1171 1187 1202 1228 1341 1354 1359 1364 1373 1380 1386 1394 1405 1409 1415 1417 1422 1427 1434 1438 1439 1445 1450 1454 1461 1468 2735 2740 2744 2761 2771 2789 2849 2870 2896 2927 2965 2970 3024 3027 3029 3034 3039 3053 3055 3056 3159 3170 3202"}}, "notes": ["Ti(N(CH3)2)3(Cp)* is taken as it lands from the gas, with no full bond from its Ti to the slab. A form with one may be much lower, and may be the one in which it lands on another face.", "Whatever has over nine atoms other than H is in a wider cell than the rest. Each energy is taken against its own cell's clean slab.", "In RPBE the reactant lies above the free molecule at this structure, so that method's rates here mean little."], "run_times": ["a search for a fragment's poses with the learned potential PET-MAD (158 atoms): 1,359 s on 16 vCPUs (AMD EPYC).", "a search for a step's saddles with the learned potential PET-MAD (158 atoms): 3,712 s on 16 vCPUs (AMD EPYC).", "rev-vdW-DF2 search for a saddle and its ends in our DFT code, with the learned potential PET-MAD choosing the steps, 2 runs (158 atoms): 1,952 to 4,153 s each on 16 vCPUs (AMD EPYC).", "rev-vdW-DF2 relaxation of a slab in our DFT code (120 atoms): 53 s on 16 vCPUs (AMD EPYC).", "rev-vdW-DF2 single point on a slab in our DFT code, with a search for lower electronic states, 3 runs (120 to 158 atoms): 42 to 1,252 s each on 16 vCPUs (AMD EPYC, Intel Xeon).", "r²SCAN+rVV10 single point on a slab in our DFT code, with a search for lower electronic states, 2 runs (120 to 158 atoms): 413 to 1,556 s each on 16 vCPUs (Intel Xeon).", "optB88-vdW single point on a slab in our DFT code, with a search for lower electronic states, 2 runs (120 to 158 atoms): 58 to 1,183 s each on 16 vCPUs (AMD EPYC, Intel Xeon).", "RPBE single point on a slab in our DFT code, with a search for lower electronic states, 2 runs (120 to 158 atoms): 42 to 691 s each on 16 vCPUs (AMD EPYC).", "searches for saddles and their ends with a learned potential, and not DFT (158 atoms): 24 s on one shared H100.", "rev-vdW-DF2 force constants of an adsorbate by finite differences in our DFT code, 7 runs (158 atoms): 1,562 to 4,717 s each on 16 vCPUs (AMD EPYC, Intel Xeon)."]}